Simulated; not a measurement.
{"formula": "La3BeInS7", "space_group": "P6_3", "property": "surface energy and band edges", "of": {"face": "(1 1 -2 1)", "terminations": ["La, with S at 0.31 Å and S at 0.76 Å beneath it as cut", "S, with S at 0.82 Å beneath it as cut"]}, "method": {"name": "r²SCAN on a slab", "program": "dft"}, "notes": ["The cut isn't flat, but goes round some atoms.", "The slab's two sides differ, so its energy and stress are their means, and any pair of numbers is in the order of the terminations.", "The slab is bare and stoichiometric. A learned potential (PET-OMat) chose its cut.", "The remaining notes are on the crystal's structure and ground state.", "The gap in r²SCAN is typically 20 to 30% too narrow, by our tests."], "caution": "Some of these results are doubtful; see the notes after them.", "values": {"mean_surface_energy_J_per_m2": null, "ionisation_energy_eV": null, "electron_affinity_eV": null}, "structure": {"cell": {"a": 10.202, "c": 6.213}, "sites": [["La", "6c", 0.1416, 0.3947, 0], ["Be", "2b", "1/3", "2/3", 0.4124], ["In", "2a", 0, 0, 0.2943], ["S", "2b", "1/3", "2/3", 0.759], ["S", "6c", 0.0871, 0.2364, 0.5525], ["S", "6c", 0.1133, 0.5916, 0.282]], "relaxed_in": "r²SCAN", "starting_structure": "a calculated one from the Materials Project", "slab": {"atoms": 120, "thickness_A": 19.7, "surface_cell": {"a": 11.94, "b": 11.94, "gamma": 95.4}}}, "ground_state": {"method": "r²SCAN", "program": "dft", "energy_above_hull_meV_per_atom": 76, "magnetic_order": "none"}, "notes_on_the_results": {"notes": ["As cut, the slab has an electric field inside, from a polar cut or from charge that passes between its sides, and it wasn't relaxed. Another termination of this face needn't have one. Such a field tilts a slab's levels, and makes its energy depend on its thickness. So its figures are unreliable, and none is given as a value.", "The cut breaks 9.2 La–S (2.79 to 3.12 Å), 2.1 In–S (2.59 to 2.65 Å) and 1.4 Be–S (2.14 to 2.15 Å) bonds per nm², besides 2.8 La–S (3.71 Å) and 0.7 In–In (3.11 Å) contacts, for the two new faces together."], "on_the_method": {"known_error": "None applies, since it gives no value."}}, "run_times": {"this_property": ["The learned potential PET-OMat, first guess at the structure, which DFT may not use (24 atoms): 6 s on 4 vCPUs (AMD EPYC).", "The learned potential PET-OMat, screening and relaxations of candidate slabs, 6 runs: from 58 s (at most 128 atoms, 1 face) to 6.9 min (at most 128 atoms, 13 faces) on 16 vCPUs (AMD EPYC), summing to 16 min.", "r²SCAN single point, 20 runs: from 20 s (24 atoms, 36 k-points) to 7.9 min (96 atoms, 30 k-points, cell with vacuum) on 16 vCPUs (Intel Xeon), summing to 49 min.", "r²SCAN single point (144 atoms, 18 k-points, cell with vacuum): 9.7 min on 32 vCPUs (Intel Xeon).", "r²SCAN single point, 5 runs (24 atoms): from 16 s (16 k-points) to 94 s (63 k-points) on 4 vCPUs (Intel Xeon), summing to 3.6 min.", "r²SCAN relaxation in a fixed cell, 4 runs (cell with vacuum): from 62 s (48 atoms, 6 k-points, 7 steps) to 3.4 min (96 atoms, 6 k-points, 7 steps) on 16 vCPUs, summing to 7.8 min.", "r²SCAN single point with band energies, 2 runs (bands at 14 k-points, cell with vacuum): 2.8 min (72 atoms, 8 k-points) and 6.2 min (96 atoms, 9 k-points) on 16 vCPUs (Intel Xeon).", "r²SCAN single point with band energies, 2 runs (24 atoms, bands at 1 k-point): 24 s (16 k-points) and 40 s (36 k-points) on 4 vCPUs (Intel Xeon).", "HSE06 single point with band energies (24 atoms, 36 k-points, bands at 2 k-points): 64 s on 32 vCPUs (Intel Xeon).", "HSE06 single point, 2 runs (4 k-points, cell with vacuum): 75 s (48 atoms) and 5.9 min (72 atoms) on 16 vCPUs (Intel Xeon).", "Together these used 30 vCPU-hours.", "These runs were for 6 cuts of its faces together."]}}